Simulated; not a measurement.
{"formula": "La2Fe2O3S2", "space_group": "I4/mmm", "property": "vacancy", "of": {"defect": "S vacancy", "charge": 0}, "method": {"name": "r²SCAN supercell, relaxed in a fixed cell", "program": "dft", "known_error": "In 25 pure metals the vacancy's energy was 0.3 eV from the measured one on average and up to 1.1 eV off, and five vacancies other than O's in compounds with a gap were 0.2 to 1.1 eV too low; no alloy or metallic compound was checked, and of magnetic compounds only two oxides, whose O vacancies were 0.3 and 0.9 eV too high."}, "notes": ["It is in an antiferromagnetic supercell of 72 atoms that repeats every 11.0 Å.", "In the compound the chemical potential of S is at most its element's, and wherever it is lower, the vacancy costs less by as much.", "Only the neutral defect was calculated, though in a crystal with a gap a charged one may cost less.", "The remaining notes are on the crystal's structure and ground state.", "r²SCAN can choose the wrong magnetic order, or give one to a crystal that really has none.", "r²SCAN puts the magnetic metals Cr, Fe and Co too low in energy beside many of their compounds, so this crystal's energy above the hull may be too high."], "caution": "The crystal's structure or ground state is in some doubt; see the notes after the results.", "values": {"formation_energy_with_its_atom_put_in_its_element_eV": 2.99, "the_same_with_no_atom_moved_eV": 4.13, "element_as": "orthorhombic S₈ (space group Fddd)", "change_of_net_moment_muB": 2.0}, "structure": {"cell": {"a": 4.027, "c": 18.016}, "sites": [["La", "4e", 0, 0, 0.1809], ["Fe", "4c", 0, 0.5, 0], ["O", "2a", 0, 0, 0], ["O", "4d", 0, 0.5, 0.25], ["S", "4e", 0, 0, 0.408]], "relaxed_in": "r²SCAN", "starting_structure": "a calculated one from the Open Quantum Materials Database"}, "ground_state": {"method": "r²SCAN", "program": "dft", "energy_above_hull_meV_per_atom": 30, "magnetic_order": "antiferromagnetic"}, "notes_on_the_results": {"notes": ["A magnetic order or a slight distortion makes its S atoms unlike, and this is the cheapest that was calculated.", "Relaxing moves the nearest atoms: 4 Fe by 0.17 Å outwards on average.", "The crystal's gap in r²SCAN is 0.64 eV, and the vacancy leaves 1.0 electrons in it, about 0.2 eV above the valence band.", "One S lies 8.1 Å away, about as far as the supercell reaches, yet its bond to one Fe, which is 6.3 Å from the defect, goes from 2.61 to 2.76 Å. So the distortion may be that of the defect and its copies together, and a lone one's may differ. A learned potential (PET-OMat) gave DFT its first guesses. It finds the crystal itself ready to distort, which may be its own error, so it didn't look for other minima, and one may be lower. From the undistorted crystal, DFT reached the same energy. Also relaxed: another S, 0.45 eV higher (its largest move is O's 0.28 Å and its highest filled level lies about 0.2 eV above the valence band).", "The remaining notes are on the crystal's structure and ground state.", "Without a U, the gap in r²SCAN of a compound with moments on an open d shell can be several times too narrow."]}, "run_times": {"this_property": ["The learned potential PET-OMat, relaxations of a supercell with a vacancy (71 atoms, 2 defect positions): 75 s on 16 vCPUs (AMD EPYC).", "r²SCAN relaxation in a fixed cell, 4 runs (8 k-points, spin-polarised): from 61 s (71 atoms, 8 steps) to 3.5 min (71 atoms, 10 steps) on 16 vCPUs, summing to 8.1 min.", "r²SCAN single point, 5 runs (spin-polarised): from 11 s (36 atoms, 16 k-points) to 2.5 min (71 atoms, 48 k-points) on 16 vCPUs, summing to 5.6 min.", "Together these used 4.0 vCPU-hours.", "Its runs, timed or not, include those on the perfect crystal, but not any shared ones behind its element's energy."]}}